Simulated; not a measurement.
{"formula": "SrTa4O11", "space_group": "P6_322", "property": "dielectric response", "method": {"name": "r²SCAN perturbation theory, at 0 K", "program": "dft", "known_error": "In our tests against measurements, in r²SCAN, electronic permittivities under 5, in transition metals' compounds, were typically 10% off (4 crystals), and static ones from 20 to 40 were 16% off (20, mostly measured at room temperature)."}, "notes": ["The indices and the reflectance, at normal incidence, hold well below the gap and above the vibrations, and the polarisability is by Clausius and Mossotti's relation. A single permittivity is a mean over directions, and the single index and the reflectance follow from the mean electronic permittivity. The principal indices are listed lowest first, and the birefringence is their spread.", "Tensors have x along a and y in the plane of a and b, and a Born tensor is that of the atom at its site's listed position, with a row for each direction of the field. An element's sites are numbered in the structure's order.", "The listed frequencies are harmonic, at Γ and transverse, with each degenerate set given once. Stability away from Γ wasn't calculated.", "The static permittivity is for a cell that keeps its shape, so it leaves out any part from a piezoelectric strain.", "The values leave out spin–orbit coupling.", "The remaining notes are on the crystal's structure and ground state.", "In a wide-gap oxide of Ti, V, Nb, Ta, Mo or W, the gap in r²SCAN is typically 0 to 15% below the measured edge of absorption, by our tests.", "With spin–orbit coupling a gap in r²SCAN is usually too narrow, so it needn't be nearer the real one than the gap without."], "caution": "Some of these results are doubtful; see the notes after them.", "structure": {"cell": {"a": 6.263, "c": 12.356}, "sites": [["Sr", "2c", "1/3", "2/3", 0.25], ["Ta", "2d", "1/3", "2/3", 0.75], ["Ta", "6g", 0.6433, 0, 0], ["O", "4f", "1/3", "2/3", 0.0342], ["O", "6g", 0.2448, 0, 0], ["O", "12i", 0.0624, 0.4343, 0.6542]], "relaxed_in": "r²SCAN", "starting_structure": "a measured one from the Crystallography Open Database"}, "values": {"static_permittivity": 39.9, "electronic_permittivity": 4.78, "ionic_permittivity": 35.1, "refractive_index": 2.19, "principal_refractive_indices": [2.164, 2.164, 2.226], "birefringence": 0.062, "reflectance_below_the_gap": 0.138, "electronic_polarisability_Å3_per_formula_unit": 27.9, "static_permittivity_tensor": [[35.7, 0, 0], [0, 35.7, 0], [0, 0, 48.3]], "electronic_permittivity_tensor": [[4.68, 0, 0], [0, 4.68, 0], [0, 0, 4.96]], "born_charges_e": [{"site": "Sr", "mean": 2.52, "tensor": [[2.37, 0, 0], [0, 2.37, 0], [0, 0, 2.81]]}, {"site": "Ta1", "mean": 7.69, "tensor": [[6.35, 0, 0], [0, 6.35, 0], [0, 0, 10.36]]}, {"site": "Ta2", "mean": 7.13, "tensor": [[6.81, 0, 0], [0, 7.7, 1.63], [0, 0.64, 6.89]]}, {"site": "O1", "mean": -2.74, "tensor": [[-3.35, -0.13, 0], [0.13, -3.35, 0], [0, 0, -1.51]]}, {"site": "O2", "mean": -2.89, "tensor": [[-2.18, 0, 0], [0, -5.52, 0.12], [0, -0.09, -0.98]]}, {"site": "O3", "mean": -2.91, "tensor": [[-2.03, -0.84, -0.86], [-0.85, -2.05, -1.58], [-0.79, -1.57, -4.65]]}], "infrared_active_frequencies_cm-1": [99, 108, 112, 162, 186, 193, 210, 218, 239, 266, 313, 343, 347, 352, 409, 413, 414, 487, 527, 563, 623, 627, 655, 872], "permittivity_that_each_adds": [2.1, 5.29, 4.95, 3.25, 4.7, 0.27, 0.39, 1.98, 0.36, 4.55, 0.06, 1.46, 0.09, 1.67, 0.48, 0.16, 1.49, 0.49, 0.73, 0.47, 0.0, 0.08, 0.04, 0.06], "other_optical_frequencies_cm-1": [64, 98, 138, 142, 147, 160, 167, 170, 182, 216, 225, 225, 228, 229, 239, 244, 308, 334, 339, 354, 357, 396, 413, 432, 463, 466, 487, 488, 532, 542, 552, 625, 625, 672, 837, 875, 895, 904], "highest_polar_longitudinal_frequency_cm-1": 894}, "ground_state": {"method": "r²SCAN", "program": "dft", "energy_above_hull_meV_per_atom": 0, "magnetic_order": "none"}, "notes_on_the_results": {"notes": ["Of the 35.1 that the ions add to the mean permittivity, 5.29 comes from the vibration at 108 cm⁻¹ (kinetic energy 65% Ta and 27% Sr), 4.95 from that at 112 cm⁻¹ (49% Ta and 43% Sr) and 4.70 from that at 186 cm⁻¹ (42% Sr, 35% O and 23% Ta). The lowest vibration that adds 0.1 or more is at 99 cm⁻¹ (80% Ta and 12% Sr), and adds 2.10. The polar vibrations' mean frequency, weighted by what each adds and taken over inverse squares, is 153 cm⁻¹.", "The lowest optical vibration's kinetic energy is 92% Ta, and the highest one's 100% O.", "The stiffness against its softest strain is too small, or too uncertain, to tell whether the structure is mechanically stable."]}, "run_times": {"this_property": ["r²SCAN DFPT Γ-point phonons, permittivity and Born charges with their ground state (32 atoms, 32 k-points, 32-point k-mesh for the field's response in a reduced basis): 16 min on 16 vCPUs (Intel Xeon)."]}}